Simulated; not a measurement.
{"formula": "CsI2Br", "space_group": "Pnma", "property": "electronic permittivity and Born charges", "method": {"name": "HSE06 perturbation theory, with the ions held, on the structure from r²SCAN+rVV10", "program": "dft", "known_error": "In our tests of HSE06 on 19 crystals without moments, the electronic permittivity was typically 2% from the measured one, and at worst 35% too low."}, "notes": ["The indices and the reflectance, at normal incidence, hold well below the gap and above the vibrations, and the polarisability is by Clausius and Mossotti's relation. A single permittivity is a mean over directions, and the single index and the reflectance follow from the mean electronic permittivity. The principal indices are listed lowest first, and the birefringence is their spread.", "Tensors have x along a and y in the plane of a and b, and a Born tensor is that of the atom at its site's listed position, with a row for each direction of the field. An element's sites are numbered in the structure's order.", "The structure's stability wasn't tested in HSE06.", "The values leave out spin–orbit coupling.", "The remaining notes are on the crystal's structure and ground state.", "The gap of a halide in r²SCAN+rVV10 is typically 25 to 35% too narrow, by our tests.", "With spin–orbit coupling a gap in r²SCAN+rVV10 is usually too narrow, so it needn't be nearer the real one than the gap without."], "values": {"electronic_permittivity": 3.98, "refractive_index": 1.99, "principal_refractive_indices": [1.698, 2.01, 2.239], "birefringence": 0.541, "reflectance_below_the_gap": 0.11, "electronic_polarisability_Å3_per_formula_unit": 20.2, "electronic_permittivity_tensor": [[5.01, 0, 0], [0, 2.88, 0], [0, 0, 4.04]], "born_charges_e": [{"site": "Cs", "mean": 1.38, "tensor": [[1.38, 0, -0.56], [0, 1.4, 0], [0.32, 0, 1.37]]}, {"site": "I1", "mean": 0.88, "tensor": [[1.76, 0, -2.16], [0, -0.27, 0], [-2.0, 0, 1.16]]}, {"site": "I2", "mean": -0.71, "tensor": [[-0.88, 0, -0.36], [0, -0.36, 0], [-0.27, 0, -0.89]]}, {"site": "Br", "mean": -1.55, "tensor": [[-2.26, 0, 0.84], [0, -0.77, 0], [1.04, 0, -1.63]]}]}, "structure": {"cell": {"a": 10.803, "b": 6.544, "c": 9.627}, "sites": [["Cs", "4c", 0.1642, 0.25, 0.0456], ["I", "4c", 0.1277, 0.25, 0.5476], ["I", "4c", 0.4254, 0.25, 0.7653], ["Br", "4c", 0.3365, 0.25, 0.3632]], "relaxed_in": "r²SCAN+rVV10", "starting_structure": "a calculated one from the Materials Project"}, "ground_state": {"method": "r²SCAN+rVV10", "program": "dft", "energy_above_hull_meV_per_atom": 0, "magnetic_order": "none"}, "run_times": {"this_property": ["HSE06 single point (16 atoms, 12 k-points): 41 s on 16 vCPUs (Intel Xeon).", "HSE06 DFPT permittivity and Born charges with their ground state (16 atoms, 12 k-points, further k-points of its own for the field's response): 2.9 min on 32 vCPUs (Intel Xeon).", "Together these used 1.7 vCPU-hours."]}}